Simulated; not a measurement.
{"step": "HCOOH* → CHOH* + O*", "covered_by": "hfac*, 3 in the cell, or 1.6 a nm²", "abbreviations": {"hfac": "hexafluoroacetylacetonate, C5HO2F6"}, "face": "Ir(211)", "about": "Part of a network of reactions for the thermal atomic layer deposition of Ir on itself. The slab was cut from the crystal at rev-vdW-DF2's lattice (a = 3.859 Å), and is 8.5 Å thick, with its lowest 50% of atoms held. It has (111) terraces three atoms wide, between (100) steps. In rev-vdW-DF2's tests of this slab with Cl, CO and an adatom, a finer k-mesh than the energies' moved an energy of adsorption by up to 0.008 eV (0.4%), a wider cell (where the site was the same) by 0.009 eV (0.5%), and more held layers by 0.02 eV (1.2%), where the percentages are of those energies' mean size.", "method": "Plane-wave PAW DFT in our DFT code. rev-vdW-DF2 made the structures and vibrations, from starts that learned potentials proposed, and r²SCAN+rVV10, optB88-vdW and RPBE are single points on those structures. optB88-vdW is close kin to rev-vdW-DF2, so their agreement shows little. RPBE has no dispersion, so it binds large fragments too weakly, to the slab and to each other. A star marks what is adsorbed. Energies are electronic, with no zero-point energy unless they say so. PET-MAD ran with D3 dispersion. The slab is Ir120, with its lowest 60 atoms held, in a cell of 1.82 nm² by 27.5 Å, with a dipole correction. Its k-mesh is 2×2 shifted for structures and 2×2 shifted for energies, which are extrapolated from a Gaussian smearing of 0.2 eV. Each energy had a search for lower electronic states. rev-vdW-DF2's also tested for a magnet, and the other methods have spin only where it found one. In a bond or a structure the slab's atoms are marked (s) and the layer's (l), and z is from the slab's highest atom under the layer alone. Atoms count as bonded within 1.22 times the sum of their covalent radii plus 0.1 Å, and hollows of different stacking aren't told apart. Wavenumbers are with the slab held still, so by the reduced mass the stretch of a bond to one of its atoms is too low, by up to about half where that atom is much the lighter. The layer is held still too, so the stretch of a heavy atom's bond to one of its light atoms can be several times too low. The layer's copies are spectators, and whatever the equation names is added to them. Every structure has that same count, which stay whole on the slab but are arranged anew, and its energy is taken against the layer alone, as its own search arranged it, which needn't be the lowest way. What is added can squeeze the spectators into the rest of a small cell, which can cost more than on a wide face at this coverage. Only a metal atom that is added, bare or in a complex, may bond to spectators, and not if one of its ligands is their like. Any other bond to one counts as another species, and so as another step. Whether such a layer would form, or last at a process's temperature, isn't tested here. Each reactant and product is at its lowest found, in a cell of its own with the whole layer.", "the_layer_alone_in_rev-vdW-DF2": {"copies_by_their_bonds": {"C to 1 Ir (×2); O to 1 Ir (×2)": 2, "C to 1 Ir (×2); O to 1 Ir": 1}}, "search": "The learned potential PET-MAD began 18 scans and 40 guesses with the bonds half made, tried tops in 64 further arrangements of the spectators, and refined the lowest. DFT tried 3 of its lowest paths, and a lower one may exist. Moves between sites, of the spectators too, are taken to be faster than the step.", "known_errors": ["Against 15 barriers of small molecules on Ru, Rh, Ir and NiAl, derived from measurements (three are those of functionals that match molecular beams, one of them RPBE), the mean absolute error was 0.41 eV (46% of the mean size) in rev-vdW-DF2, 0.50 (55%) in r²SCAN+rVV10, 0.35 (39%) in optB88-vdW and 0.16 (18%) in RPBE. On average rev-vdW-DF2 put the 7 from the gas 0.56 eV (77%) too low, the 5 splittings on the surface 0.29 eV (31%) too low and the 3 recombinations 0.28 eV (22%) too high. In rev-vdW-DF2, 29 differences between them of over 0.2 eV (0.87 on average) were 58% off, and 86% had the right sign. So rev-vdW-DF2 missed our pass mark (0.2 eV and 25%, with differences under 50% off and 85% right in sign). RPBE met it. Trends between faces are barely tested. No measured case had a halogen, a precursor or a large ligand, or was on Mo or a silicide.", "That check is of clean faces. Among spectators only two values were checked, water's binding among O on Ru and CO's barrier to burning among O on Rh (with 0.44 of a layer, against the measured 0.5), and the mean absolute error was 0.18 eV (20% of the mean size) in rev-vdW-DF2, 0.33 (37%) in r²SCAN+rVV10, 0.18 (21%) in optB88-vdW and 0.27 (30%) in RPBE. These are too few for a pass.", "A lower arrangement may exist. A fragment that is no step's reactant has seldom had such a start.", "Of 161 random states and tops on covered faces, a search twice as long from another seed found one lower by over 0.1 eV for 29 (18%), by 1.12 eV at most, and only a higher one for 25. It found one for 1 of the 2 that had none.", "In 14 random cases with no spin in the narrower cells, VASP's r²SCAN+rVV10 gave the saddles' heights over their two ends within 0.008 eV of this program's on average (1.0% of their mean size), and 0.04 eV at worst."], "outcome": "The top is a saddle that was converged on DFT's forces, with a negative curvature along its mode. DFT relaxations from its two sides gave the structures before and after it. Those could stop at 0.05 eV/Å, so either may be a shelf and no true minimum.", "top_above_the_reactants_eV": {"covered": {"rev-vdW-DF2": 0.98, "r²SCAN+rVV10": 1.01, "optB88-vdW": 0.95, "RPBE": 1.02, "range": "0.07 eV, 7% of their mean size (0.06 eV without RPBE)"}, "clean": {"rev-vdW-DF2": 0.64, "r²SCAN+rVV10": 0.68, "optB88-vdW": 0.65, "RPBE": 0.87}}, "top_above_the_free_molecule_eV": {"covered": {"rev-vdW-DF2": -0.47, "r²SCAN+rVV10": -0.7, "optB88-vdW": -0.5, "RPBE": 0.37, "range": "1.07 eV, 210% of their mean size (0.23 eV without RPBE)", "signs": "differ, but only by RPBE's"}, "clean": {"rev-vdW-DF2": -0.47, "r²SCAN+rVV10": -0.67, "optB88-vdW": -0.47, "RPBE": 0.4}}, "top_above_the_products_eV": {"covered": {"rev-vdW-DF2": 1.09, "r²SCAN+rVV10": 1.11, "optB88-vdW": 1.0, "RPBE": 1.22, "range": "0.22 eV, 20% of their mean size (0.11 eV without RPBE)"}, "clean": {"rev-vdW-DF2": 1.24, "r²SCAN+rVV10": 1.34, "optB88-vdW": 1.22, "RPBE": 1.36}}, "reaction_energy_eV": {"covered": {"rev-vdW-DF2": -0.11, "r²SCAN+rVV10": -0.09, "optB88-vdW": -0.05, "RPBE": -0.2, "range": "0.15 eV, 133% of their mean size (0.06 eV without RPBE)", "signs": "agree"}, "clean": {"rev-vdW-DF2": -0.6, "r²SCAN+rVV10": -0.67, "optB88-vdW": -0.57, "RPBE": -0.49}}, "rise_of_the_top_from_the_clean_face_eV": {"rev-vdW-DF2": 0.0, "r²SCAN+rVV10": -0.03, "optB88-vdW": -0.03, "RPBE": -0.03, "range": "0.03 eV, of values near zero (0.03 eV without RPBE)", "signs": "too near zero to tell"}, "rates": {"about": "By transition-state theory, at kT/h over the highest in free energy of the top and the two sides, with no tunnelling, diffusion or count of equivalent paths. Where two fragments meet, a constant is per site, and is to be multiplied by both coverages. The adsorbate's atoms vibrate harmonically on a rigid slab, with imaginary modes and those under 50 cm⁻¹ raised to that, which understates the entropy of what is loosely bound. They leave out the layer's own vibrations and the entropy of its arrangements.", "°C": [200, 300, 400], "forward": {"rev-vdW-DF2_zero_point_change_to_the_top_eV": -0.03, "rev-vdW-DF2_prefactor_over_the_top_at_300_°C_per_s": "1.1e+12", "log10_rate_constant_per_s": {"rev-vdW-DF2": [1.9, 3.7, 5.0], "r²SCAN+rVV10": [1.6, 3.4, 4.7], "optB88-vdW": [2.3, 4.0, 5.2], "RPBE": [1.5, 3.3, 4.7], "range": [0.8, 0.7, 0.5], "range_without_RPBE": [0.7, 0.6, 0.5]}}, "backward": {"rev-vdW-DF2_zero_point_change_to_the_top_eV": 0.01, "rev-vdW-DF2_prefactor_over_the_top_at_300_°C_per_s": "4.0e+12", "log10_rate_constant_per_s": {"rev-vdW-DF2": [0.9, 2.9, 4.4], "r²SCAN+rVV10": [0.7, 2.8, 4.2], "optB88-vdW": [1.8, 3.7, 5.0], "RPBE": [-0.5, 1.8, 3.4], "range": [2.3, 1.9, 1.6], "range_without_RPBE": [1.1, 0.9, 0.8]}}, "from_the_gas": {"about": "Of an ideal gas that is trapped at every collision, and then either leaves or takes this step, on 15 sites a nm². It assumes a free way to where the path begins, which may be a ready hole in the layer, so the real chance may be orders of magnitude lower.", "collisions_per_site_and_s_at_10_Pa": [12000.0, 11000.0, 10000.0], "log10_chance_per_collision_if_the_way_in_is_free": {"rev-vdW-DF2": [-0.2, -0.7, -1.1], "r²SCAN+rVV10": [0.0, 0.0, -0.1], "optB88-vdW": [-0.1, -0.5, -0.9], "RPBE": [-8.8, -8.0, -7.4], "range": [8.8, 8.0, 7.3], "range_without_RPBE": [0.2, 0.7, 1.0]}}}, "in_rev-vdW-DF2": {"apart": {"HCOOH*": "O to 1 Ir", "CHOH*": "C to 2 Ir", "O*": "O to 2 Ir"}, "along_the_path": {"before": {"eV_against_the_top_on_the_structures_mesh": -0.48, "parting_O1–C2_Å": 1.36, "bonded": "O to 2 Ir; C to 1 Ir"}, "top": {"eV_against_the_top_on_the_structures_mesh": 0.0, "parting_O1–C2_Å": 1.9, "bonded": "O to 2 Ir; C to 1 Ir"}, "after": {"eV_against_the_top_on_the_structures_mesh": -0.29, "parting_O1–C2_Å": 2.52, "bonded": "O to 2 Ir; C to 1 Ir"}}, "at_the_top": {"bonds_to_the_slab_Å": {"O1–Ir(s)": [1.95, 2.08], "C2–Ir(s)": [2.0]}, "own_bonds_Å": {"C2–H3": 1.1, "C2–O4": 1.3, "O4–H5": 0.99}, "bader_charge_e": -0.38, "bader_charges_e": {"O1": -0.74, "C2": 0.69, "H3": 0.14, "O4": -1.09, "H5": 0.61}, "work_function_eV": {"the_layer_alone": 5.92, "with_it": 5.8}, "wavenumbers_cm-1": "262i 71 153 213 304 348 485 592 631 952 1197 1323 1363 3042 3418", "to_the_nearest_spectators_Å": ["H5–O(l) 2.07", "H3–F(l) 2.60", "O1–F(l) 5.01"], "structure_Å": "O1 0.00 0.00 1.32; C2 -0.79 -1.62 1.93; H3 -1.74 -1.19 2.25; O4 -0.14 -2.18 2.92; H5 0.59 -2.76 2.61; Ir(s) -0.21 -1.61 0.02; Ir(s) -0.78 1.17 -0.02; O(l) 0.90 -4.66 1.83; F(l) -3.07 0.97 2.85; F(l) 3.20 2.90 3.87"}}, "notes": ["Some of the clean face's values are from a cell of another width."], "doubts": ["The barrier to getting through the layer from the gas has no estimate here, and may be what limits this step."], "run_times": ["a search for a fragment's layers with the learned potential PET-MAD (218 atoms): 7,757 s on 16 vCPUs (AMD EPYC).", "anneals by molecular dynamics, and relaxations with a learned potential, and not DFT (162 atoms): 133 s on one shared H100.", "relaxations with a learned potential, and not DFT (162 atoms): 2 s on one shared H100.", "rev-vdW-DF2 relaxation of a slab in our DFT code, 4 runs (162 atoms): 438 to 728 s each on 16 vCPUs (AMD EPYC).", "rev-vdW-DF2 single point on a slab in our DFT code, with a search for lower electronic states, 4 runs (162 to 167 atoms): 148 to 1,115 s each on 16 vCPUs (AMD EPYC, Intel Xeon).", "a search for a fragment's poses with the learned potential PET-MAD (125 atoms): 1,403 s on 16 vCPUs (Intel Xeon).", "a search for a step's saddles with the learned potential PET-MAD, 2 runs (125 to 167 atoms): 1,282 to 4,185 s each on 16 vCPUs (AMD EPYC, Intel Xeon).", "a search for a fragment's poses among spectators with the learned potential PET-MAD (167 atoms): 1,194 s on 16 vCPUs (AMD EPYC).", "rev-vdW-DF2 search for a saddle and its ends in our DFT code, with the learned potential PET-MAD choosing the steps (167 atoms): 3,696 s on 16 vCPUs (Intel Xeon).", "r²SCAN+rVV10 single point on a slab in our DFT code, with a search for lower electronic states, 2 runs (162 to 167 atoms): 319 to 547 s each on 16 vCPUs (AMD EPYC, Intel Xeon).", "optB88-vdW single point on a slab in our DFT code, with a search for lower electronic states, 2 runs (162 to 167 atoms): 113 to 284 s each on 16 vCPUs (AMD EPYC, Intel Xeon).", "RPBE single point on a slab in our DFT code, with a search for lower electronic states, 2 runs (162 to 167 atoms): 117 to 130 s each on 16 vCPUs (AMD EPYC).", "rev-vdW-DF2 force constants of an adsorbate by finite differences in our DFT code (167 atoms): 3,188 s on 16 vCPUs (Intel Xeon)."]}